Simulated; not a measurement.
{"series": "Scattering at Pd2Si(0001), ending in Pd and Si that lies 1.75 Å above the next layer, of Pd and Si (cut 1), with about 8 annealed adsorbed atoms on each nm²", "what_changes": "the element", "about": "These values are gathered from the members' own records, and the series may have further members that aren't given here. A pair of members is compared in the methods that have both. The methods disagree on it if two put it in opposite orders, each by more than any stated margin, and it's otherwise too close to tell if one is within that margin. Signs are counted likewise. A percentage is null where the mean size is within the margin. Agreement between methods doesn't show that they're right.", "quantities": [{"quantity": "drift_lost", "methods_and_checks": ["Plane-wave PAW DFT in the DFT code gave the probabilities with which the face reflects each Bloch state at the Fermi level of a half-infinite crystal into each other one. Boltzmann's equation then gave what that costs a current along the face, with the crystal's own band velocities and one mean free path for all states. Nothing is fitted. Structures were relaxed in r²SCAN (with rVV10 under a sheet), in cells about 1 nm wide, but for steps and ordered layers. A learned potential first relaxed any defects and roughness, and annealed or melted any cover that was laid at random, which may have ordered. All methods share those structures. Faces and their endings were chosen by their geometry, and not by their energies. drift_lost is 0 for a face that keeps every electron's velocity along it, and 1 for a diffuse one, and it passes 1 where electrons are turned back. One minus it is the specularity that gives a thick film the same resistivity under Fuchs' boundary condition on this crystal's own Fermi surface. That isn't the one that the free-electron formula would fit, nor the share that keeps its wavevector. The added resistivity times the thickness is for one such face on a film that is much thicker than the mean free path, and doesn't depend on that path. Both are means over the current's directions in the face, unless one is named. A point defect's cross-section is the rise in drift_lost over the flat bare face's, times the area for each defect. The atoms are frozen. Left out are roughness on scales beyond the cell, any conduction by surface states or by a covering layer itself, collisions while an electron lingers at the face, and a thin film's own quantised bands. This method missed its lab check. The main method differed from 14 measured rises in resistivity of thin single-crystal films, of 6 elemental metals, by a factor of 1.8 on average (all too low), with a guessed roughness or cover and the other face diffuse. In the one magnet it was over fourfold too low. It differed from 12 measured effects of covering or roughening a face by a factor of 2.0 on average, and on differences between one metal's covers did hardly better than predicting none. Nearly all of those measurements are from one laboratory. No compound has a firm check. Earlier calculations of scattering at faces missed too. For adsorbates in eight small cells, a cutoff of 570 eV, a thicker slab and a denser self-consistent mesh each moved drift_lost by at most 1.5%, four times the summed k-points by at most 3% (but one bare face's by 7%), and a deeper and finer relaxation by at most 6%. Cells 1.5 times as wide moved it by at most 3% for four rough faces and by +13% for an oxidised one, and raised four lone adsorbates' cross-sections by 0 to 23%. A smearing of 0.2 eV can itself change a face's reflections. Quantum wave packets, in tight-binding models fitted to DFT, were run on wide unrelaxed films 4 to 10 nm thick, with a lifetime of 15 fs. Their rise over the bulk's resistivity was the following multiple of this model's for the same finite film: 1.07 to 1.4 for rough Cu(111) and Cu(100), 1.4 to 1.6 for rough Rh(111), 1.6 to 2.4 for rough Mo(100), 0.8 to 0.9 for flat Cu(111), 1.2 to 1.3 for flat Rh(111), and 1.6 to 1.9 for flat Mo(100). On flat Cu(100) they gave a rise of 2 to 4%, where this model gives under 0.5%."], "members": [{"member": "flat and bare", "r²SCAN": 0.061, "PBEsol": 0.061, "LAK": 0.058}, {"member": "about 8 O atoms on each nm², laid at random and annealed", "note": "Its two samples' drift_lost differs by 0.11.", "r²SCAN": 0.63, "PBEsol": 0.635, "LAK": 0.621}], "agreement": {"margin": 0.02, "all methods": {"on_each_member's_sign": {"agree": 2, "disagree": 0}, "on_each_pair's_order": {"agree": 1, "disagree": 0}}, "PBEsol against r²SCAN": {"on_each_member's_sign": {"agree": 2, "disagree": 0}, "on_each_pair's_order": {"agree": 1, "disagree": 0}, "mean_difference": 0.0025, "mean_absolute_difference_as_percent_of_the_mean_size": 0.7, "mean_absolute_difference_in_changes_between_members_as_percent_of_their_mean_size": 0.9}, "LAK against r²SCAN": {"on_each_member's_sign": {"agree": 2, "disagree": 0}, "on_each_pair's_order": {"agree": 1, "disagree": 0}, "mean_difference": -0.006, "mean_absolute_difference_as_percent_of_the_mean_size": 1.7, "mean_absolute_difference_in_changes_between_members_as_percent_of_their_mean_size": 1.1}}}]}